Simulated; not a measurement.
{"formula": "HfZn", "space_group": "Pm-3m", "property": "optical response and colour of a metal", "method": {"name": "r²SCAN", "program": "dft", "known_error": "In our tests on 21 metals, its reflectance near 633 nm missed the measured one by 4 percentage points in the median, but by 19 to 28 in copper, TiN and AuAl₂, and in an earlier test by 38 in VN."}, "notes": ["The spectrum is that of independent particles, without local fields or spin–orbit coupling. The free electrons' damping isn't calculated, but taken as 0.1 eV. The transitions between bands are smeared by 0.1 eV, and their lifetimes, which would smooth peaks and dips, are left out.", "A reflectance is a flat surface's at normal incidence, and the colour is that of its mirror reflection in daylight. They and ε are means over polarisations. The film is free-standing and has that mean ε, and the sunlight is AM1.5G. The sphere is far smaller than the wavelength, and a value for a range is a mean over photon energy.", "The lowest plasmon is taken as the first energy at which ε₁ rises through zero with an ε₂ under 2, or under 5 if that zero is sharp. The strongest peak of energy loss can lie far higher. Over 8 eV ε₁ often grazes zero, so the plasmon can be many eV wide, and another zero could have counted. Its energy hasn't been tested against measurement."], "values": {"unscreened_plasma_energy_of_free_electrons_eV": 2.78, "lowest_plasmon_eV": 16.13, "interband_onset_eV": null, "reflectance_percent": {"450 nm": 55, "550 nm": 58, "633 nm": 56, "650 nm": 56}, "permittivity_at_633_nm": {"ε1": 5.7, "ε2": 27}, "interband_ε2": {"0.5 eV": 39, "0.75 eV": 35, "1 eV": 29, "1.25 eV": 23, "1.5 eV": 28, "2 eV": 27, "3 eV": 15, "5 eV": 7.1}, "colour_CIELAB": {"L*": 80, "a*": -2, "b*": 2, "C*": 2}, "sunlight_absorbed_by_an_opaque_piece_percent": 44, "daylight_through_a_10_nm_film_percent": 17, "absorption_of_a_small_sphere_in_water_um2_per_um3": {"400 to 700 nm": 13, "700 to 1350 nm": 3.8}, "mean_interband_ε2_from_800_to_2500_nm": 30}, "structure": {"cell": {"a": 3.279}, "sites": [["Hf", "1a", 0, 0, 0], ["Zn", "1b", 0.5, 0.5, 0.5]], "relaxed_in": "r²SCAN", "starting_structure": "a calculated one from the Materials Project"}, "ground_state": {"method": "r²SCAN", "program": "dft", "energy_above_hull_meV_per_atom": 11, "magnetic_order": "none"}, "notes_on_the_results": {"notes": ["The mean ε₁ first rises through zero at 0.37 eV, but with an ε₂ of 52 that is too damped to count as a plasmon. The lowest zero that is sharp, or has little loss, is the plasmon at 16.13 eV.", "Up to 8 eV, the mean ε₂ of the transitions between bands has local peaks of 39 at 0.5 eV, 33 at 1.7 eV and 14 at 3.8 eV. It is already over 1 at 0.3 eV, the lowest energy that is looked at, so no onset is given. A clear window, in which it stays under 1 just above the plasmon, is looked for only where the plasmon lies under 5 eV.", "Between 0.5 and 5 eV, a small sphere of it in water absorbs with its most prominent peak at 3.44 eV, where its cross-section for each volume is 33 μm² per μm³ and ε is −1.2 + 11i. By 5 eV that cross-section has risen further, to 73. The sphere's plasmon needs ε₁ near −3.5 and a small ε₂."]}, "run_times": {"this_property": ["r²SCAN single point with independent-particle optics (2 atoms, 13×13×13 k-mesh, 37 bands, k·p interpolation between the k-points): 12 s on 4 vCPUs (AMD EPYC)."]}}